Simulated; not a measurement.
{"formula": "SrGeN2", "space_group": "P2_1/c", "property": "effective masses", "method": {"name": "r²SCAN without spin–orbit coupling or phonons, as the bare bands' conductivity masses, averaged over each edge's carriers at 300 K", "program": "The DFT code and BoltzTraP2 26.3.1", "known_error": "In our tests against HSE06 with spin–orbit coupling, r²SCAN's mean masses were 8% off for the electrons of 12 semiconductors and 13% off for the holes of nine, which were mostly too light."}, "notes": ["A carrier's mass is the harmonic mean over directions.", "The distance to the next band is the least at one k-point, among the states within 0.1 eV of the edge.", "Coordinates of k are in the reciprocal axes of the conventional cell.", "The remaining notes are on the crystal's structure and ground state.", "The gap in r²SCAN is typically 20 to 30% too narrow, by our tests."], "structure": {"cell": {"a": 5.958, "b": 7.81, "c": 5.611, "beta": 111.27}, "sites": [["Sr", "4e", 0.1542, 0.0956, 0.3255], ["Ge", "4e", 0.399, 0.6441, 0.4078], ["N", "4e", 0.2731, 0.0795, 0.9237], ["N", "4e", 0.2954, 0.6821, 0.0605]], "relaxed_in": "r²SCAN", "starting_structure": "a calculated one from the Open Quantum Materials Database"}, "values": {"electron_mass_mₑ": 0.33, "electron_masses_by_direction_mₑ": {"at 8° from the normal to the ab plane": 0.3, "at 8° from a": 0.33, "along b": 0.36}, "electron_density_of_states_mass_mₑ": 0.32, "effective_density_of_conduction_states_at_300_K_per_cm3": 4.6e+18, "conduction_bottom_at": "Γ", "distance_to_the_next_conduction_band_eV": 1.15, "hole_mass_mₑ": 2.7, "hole_masses_by_direction_mₑ": {"at 19° from the normal to the ab plane": 2.0, "along b": 2.8, "at 19° from a": 4.0}, "hole_density_of_states_mass_mₑ": 8.3, "effective_density_of_valence_states_at_300_K_per_cm3": 6e+20, "valence_top_at": "near k = (0.15, 0.43, −0.14)", "distance_to_the_next_valence_band_eV": 0.0}, "ground_state": {"method": "r²SCAN", "program": "dft", "energy_above_hull_meV_per_atom": 30, "magnetic_order": "none"}, "notes_on_the_results": {"notes": ["The remaining notes are on the crystal's structure and ground state.", "The crystal lies 30 meV per atom above another structure of this formula, one from Alexandria in space group C2/c."]}, "run_times": {"this_property": ["r²SCAN single point with band energies, 6 runs (16 atoms, 40 k-points): from 8 s (bands at 72 k-points) to 16 s (bands at 320 k-points) on 16 vCPUs (AMD EPYC), summing to 79 s.", "r²SCAN single point with band energies (16 atoms, 40 k-points, bands at 1 k-point): 11 s on 4 vCPUs (AMD EPYC).", "BoltzTraP2, band interpolation and Boltzmann transport (16 atoms, 7 bands, 662 irreducible k-points): 32 s on 4 vCPUs (AMD EPYC).", "Together these used 24 vCPU-minutes."]}}